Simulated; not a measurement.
{"material": "amorphous Zr₀.₉Mg₀.₁O₁.₉ on monolayer MoS₂", "family": "amorphous insulators on monolayer channels", "design": {"channel": "MoS2", "host": "Zr", "guest": "Mg", "share": 0.1, "nitrogen": 0}, "what": "one periodic stack of amorphous Zr₀.₉Mg₀.₁O₁.₉ and monolayer MoS₂, with two interfaces", "formula": "Mg4Mo12Zr35H8O78S24", "method": "A stack is periodic, with one perfect trigonal prismatic sheet of 12 formula units between the two faces of a film of the insulator. The film was melted and quenched alone by the learned potential PET-MAD, with every mass set to 25 u, and four hydrogens on each face, which extra anions balance (two H₂O in an oxide). Restraints kept it within 21 Å, the anions apart, and each hydrogen on an anion near its face. That potential, with D3's dispersion, laid the sheet on the film and set the stack's height. Then r²SCAN+rVV10 relaxed its atoms for up to about eight steps at Γ, and r²SCAN at one other k-point lined up the sheet and the film's middle by the potentials at their atoms. The insulator's edges are medians over 6 cells of the glass alone, which PET-MAD quenched and r²SCAN relaxed. They are from PBE0 with 1/ε∞ of exact exchange, in one snapshot of PET-MAD's zero-point and 300 K vibrations. The sheet is cut from the 2H crystal, as r²SCAN+rVV10 relaxes that. Its edges are the free sheet's in HSE06, each moved as spin–orbit coupling moves r²SCAN's. The code is our DFT code, but for the crystal, the spin–orbit shifts and the glass's ε∞, which are VASP's.", "check_against_measurements": {"summary": "This method failed its check, against 20 barriers for holes by photoemission on MoS₂ and WS₂ of one or more layers. A change of insulator was 1.31 eV off (root mean square), where 0.5 was allowed and predicting no change gives 1.28. The values were 1.0 eV off, and the worst, one each of TiO₂ and ZnO, 2.5 eV. Three changes of channel on silica were 0.95 eV off, against 0.57. Six conduction edges by internal photoemission were from 0.4 eV too low to 1.4 eV too high. These figures are from before hydrogen was tethered to the anions in the melt. The channel's gap, which the barrier for electrons subtracts, is unchecked, as are the density, the permittivity and the bonds.", "properties": {}}, "caveats": ["The barriers rest on the dipoles of the film's faces, which the potential and the assumed amount of hydrogen set, and the standard errors leave that out. The potential feels no long-range field, and nothing keeps a film unpolarised. So a stack's barriers are for the film's middle, between faces whose own can differ by 2 eV. An insulator that is grown on a sheet may meet it quite differently, and its screening of the sheet's gap isn't included.", "A stack has a gap if r²SCAN gives it over 0.3 eV at its one k-point. The others are averaged in, and the mean is unsound if they are the majority.", "By our own rule, a cell is partly crystallised if its cations' strongest Bragg peak is over half a perfect crystal's. Glassy ones have 0.15 to 0.4 of it, and some lie between.", "The hybrid's gaps of these glasses can miss those of real films by about 2 eV either way. Silica's is 9.9 eV against a measured 8.9 (Afanas'ev and Stesmans, 2000).", "The quick quench leaves defects in some films, such as molecules of water, or silicon with under four anions."], "against_photoemission": "This very pair wasn't compared. In the check's ZrO₂ on monolayer MoS₂, the barrier for holes is 1.51 eV below one group's measured value. In the check's ZrO₂ on multilayer MoS₂, the barrier for holes is 0.23 eV above one group's measured value. Those two groups' measurements conflict by about 1.7 eV, once the calculated change with thickness is allowed for. This design may miss by another amount.", "this_stack": {"electron_barrier_ev": 2.151, "hole_barrier_ev": 1.28, "r2scan_gap_at_one_k_point_ev": 2.15}, "mean_of_all_stacks": {"electron_barrier_ev": 2.022, "hole_barrier_ev": 1.409, "percent_with_a_gap": 100.0}, "partly_crystallised": false, "strongest_bragg_peak_of_the_cations": 0.392, "closest_pair_across_without_hydrogen": {"atoms": "S–O", "angstrom": 3.2}, "hydrogens_on_no_anion": 0, "oxygens_with_two_or_more_hydrogens": 0, "quench_ps": 14.4, "structure_from_learned_potential": {"lattice_angstrom": [[11.0, 0.0, 0.0], [-5.5, 9.526, 0.0], [0.0, 0.0, 26.692]], "sites_fractional": [["Mo", 0.1709, 0.6727, 0.062], ["S", 0.8379, 0.3384, 0.0033], ["S", 0.8368, 0.3385, 0.1197], ["Mo", 0.3369, 0.0046, 0.0614], ["S", 0.0043, 0.6717, 0.0034], ["S", 0.0033, 0.672, 0.1199], ["Mo", 0.1706, 0.1713, 0.0615], ["S", 0.8376, 0.8384, 0.0032], ["S", 0.8373, 0.8385, 0.1196], ["Mo", 0.3391, 0.5056, 0.062], ["S", 0.0041, 0.1716, 0.0034], ["S", 0.0037, 0.1707, 0.1199], ["Mo", 0.5043, 0.8383, 0.0615], ["S", 0.1719, 0.5054, 0.0051], ["S", 0.1711, 0.5053, 0.12], ["Mo", 0.504, 0.3385, 0.0613], ["S", 0.1705, 0.0049, 0.0032], ["S", 0.1705, 0.005, 0.1196], ["Mo", 0.6709, 0.672, 0.0614], ["S", 0.3372, 0.3386, 0.0034], ["S", 0.3368, 0.3383, 0.1197], ["Mo", 0.8373, 0.0046, 0.0614], ["S", 0.5042, 0.6717, 0.0033], ["S", 0.5053, 0.6728, 0.1198], ["Mo", 0.6712, 0.1714, 0.0613], ["S", 0.3373, 0.838, 0.0034], ["S", 0.3382, 0.8393, 0.1199], ["Mo", 0.8374, 0.5049, 0.0614], ["S", 0.5041, 0.1714, 0.0032], ["S", 0.5044, 0.1714, 0.1191], ["Mo", 0.0039, 0.8384, 0.0615], ["S", 0.6712, 0.5054, 0.0031], ["S", 0.671, 0.5057, 0.1195], ["Mo", 0.0033, 0.3372, 0.0619], ["S", 0.6708, 0.0048, 0.0032], ["S", 0.671, 0.0051, 0.1196], ["O", 0.7164, 0.8089, 0.6326], ["Zr", 0.9149, 0.406, 0.7351], ["O", 0.7986, 0.3935, 0.4877], ["O", 0.1794, 0.9132, 0.7693], ["O", 0.8139, 0.216, 0.6977], ["Zr", 0.1487, 0.5051, 0.8223], ["O", 0.5945, 0.7576, 0.8536], ["Zr", 0.2922, 0.8092, 0.7646], ["O", 0.7023, 0.8678, 0.4386], ["O", 0.7441, 0.1088, 0.4964], ["Zr", 0.0315, 0.3263, 0.3959], ["O", 0.1559, 0.2283, 0.3924], ["O", 0.0658, 0.3526, 0.5752], ["Zr", 0.5963, 0.0174, 0.5606], ["Zr", 0.2221, 0.1289, 0.4501], ["Mg", 0.6942, 0.0457, 0.3453], ["O", 0.691, 0.5655, 0.3663], ["Zr", 0.6036, 0.152, 0.7012], ["O", 0.3714, 0.9429, 0.5793], ["Zr", 0.4938, 0.4299, 0.3894], ["Zr", 0.5585, 0.723, 0.6882], ["O", 0.072, 0.628, 0.7728], ["Zr", 0.2859, 0.4103, 0.5102], ["Zr", 0.8313, 0.5089, 0.4154], ["O", 0.9046, 0.1397, 0.3564], ["Mg", 0.9984, 0.8321, 0.4173], ["O", 0.3867, 0.4576, 0.3201], ["O", 0.0004, 0.9998, 0.4596], ["O", 0.495, 0.6209, 0.4056], ["O", 0.8742, 0.5664, 0.7009], ["O", 0.0089, 0.6777, 0.3813], ["Zr", 0.2994, 0.0917, 0.567], ["O", 0.3895, 0.753, 0.7107], ["O", 0.4175, 0.311, 0.7158], ["O", 0.1644, 0.0409, 0.6249], ["O", 0.9746, 0.7659, 0.5982], ["O", 0.3859, 0.0331, 0.6852], ["O", 0.9788, 0.8712, 0.6967], ["O", 0.5751, 0.9923, 0.6429], ["Zr", 0.407, 0.0451, 0.3686], ["O", 0.0185, 0.4886, 0.4336], ["Zr", 0.0046, 0.4426, 0.5113], ["O", 0.0941, 0.4832, 0.8922], ["O", 0.6219, 0.8506, 0.5384], ["O", 0.4164, 0.2378, 0.3433], ["O", 0.9032, 0.0678, 0.571], ["Zr", 0.2552, 0.3525, 0.7454], ["O", 0.5335, 0.5888, 0.7466], ["O", 0.7584, 0.5965, 0.778], ["O", 0.6453, 0.8589, 0.3263], ["O", 0.9397, 0.0795, 0.6648], ["O", 0.837, 0.3396, 0.3738], ["O", 0.0885, 0.3905, 0.7507], ["O", 0.5821, 0.5554, 0.6548], ["Zr", 0.2281, 0.5179, 0.6138], ["Zr", 0.1972, 0.0212, 0.7026], ["Zr", 0.6884, 0.7374, 0.7947], ["O", 0.3661, 0.4579, 0.5817], ["O", 0.0266, 0.4515, 0.6584], ["Zr", 0.0387, 0.0618, 0.3477], ["O", 0.6459, 0.3283, 0.6587], ["O", 0.2312, 0.5682, 0.5283], ["O", 0.4389, 0.7036, 0.6198], ["O", 0.9009, 0.8636, 0.3614], ["O", 0.3104, 0.7115, 0.8207], ["Zr", 0.3584, 0.8489, 0.648], ["O", 0.447, 0.2764, 0.2268], ["Zr", 0.2564, 0.7931, 0.5194], ["Zr", 0.9679, 0.7414, 0.756], ["O", 0.1754, 0.9988, 0.3867], ["Zr", 0.6588, 0.3431, 0.5828], ["O", 0.5033, 0.0085, 0.7658], ["Zr", 0.9228, 0.9246, 0.6162], ["Zr", 0.8693, 0.6535, 0.5319], ["O", 0.4024, 0.1151, 0.4404], ["O", 0.6655, 0.5261, 0.5564], ["Zr", 0.5021, 0.7602, 0.4647], ["Zr", 0.6295, 0.46, 0.719], ["O", 0.4643, 0.9151, 0.4973], ["Zr", 0.6908, 0.7589, 0.3718], ["O", 0.7519, 0.2128, 0.5905], ["Zr", 0.836, 0.9806, 0.4999], ["O", 0.0841, 0.3259, 0.4736], ["O", 0.2298, 0.1986, 0.525], ["O", 0.5831, 0.0592, 0.4021], ["O", 0.9141, 0.3693, 0.8123], ["O", 0.0489, 0.6507, 0.5089], ["O", 0.9001, 0.8633, 0.7929], ["Zr", 0.5865, 0.6603, 0.5756], ["Mg", 0.4028, 0.3754, 0.6432], ["O", 0.7016, 0.8657, 0.7366], ["O", 0.2803, 0.4298, 0.8132], ["Mg", 0.9176, 0.9983, 0.7335], ["O", 0.576, 0.1143, 0.3122], ["Zr", 0.1819, 0.6649, 0.3834], ["Zr", 0.0054, 0.6306, 0.6394], ["O", 0.6186, 0.355, 0.4212], ["O", 0.1668, 0.7877, 0.6866], ["O", 0.1333, 0.1411, 0.7397], ["O", 0.6871, 0.3201, 0.7506], ["O", 0.5448, 0.1746, 0.5332], ["O", 0.2961, 0.7206, 0.446], ["O", 0.3679, 0.353, 0.4515], ["O", 0.1419, 0.1329, 0.2826], ["Zr", 0.6164, 0.1895, 0.4605], ["O", 0.8198, 0.8091, 0.5425], ["Zr", 0.3381, 0.2764, 0.2836], ["O", 0.8835, 0.4971, 0.5802], ["O", 0.2742, 0.4338, 0.6739], ["O", 0.4836, 0.6004, 0.5054], ["O", 0.196, 0.6901, 0.6025], ["O", 0.3077, 0.8471, 0.3495], ["O", 0.2065, 0.9451, 0.5065], ["O", 0.8467, 0.673, 0.4574], ["O", 0.1691, 0.4867, 0.355], ["Zr", 0.9169, 0.2243, 0.6277], ["O", 0.4461, 0.2649, 0.5985], ["H", 0.4757, 0.2607, 0.1949], ["H", 0.3186, 0.486, 0.3313], ["H", 0.7676, 0.2941, 0.3477], ["H", 0.561, 0.1258, 0.2775], ["H", 0.8505, 0.3782, 0.8346], ["H", 0.4963, 0.7313, 0.8554], ["H", 0.1236, 0.4931, 0.9264], ["H", 0.5632, 0.0179, 0.7936]]}, "structure_after_r2scan": {"lattice_angstrom": [[11.0, 0.0, 0.0], [-5.5, 9.526, 0.0], [0.0, 0.0, 26.692]], "sites_fractional": [["Mo", 0.1748, 0.6691, 0.068], ["S", 0.8421, 0.3356, 0.0091], ["S", 0.8415, 0.3352, 0.1263], ["Mo", 0.3409, 0.0014, 0.0676], ["S", 0.0082, 0.6687, 0.0093], ["S", 0.0078, 0.6686, 0.1264], ["Mo", 0.1747, 0.1687, 0.0677], ["S", 0.8415, 0.8352, 0.0092], ["S", 0.8416, 0.8354, 0.1263], ["Mo", 0.3421, 0.5025, 0.068], ["S", 0.0082, 0.1688, 0.0092], ["S", 0.0081, 0.1685, 0.1263], ["Mo", 0.5082, 0.8355, 0.0678], ["S", 0.1755, 0.5024, 0.01], ["S", 0.1748, 0.5021, 0.1264], ["Mo", 0.5081, 0.3358, 0.0677], ["S", 0.1744, 0.0019, 0.0092], ["S", 0.1749, 0.0021, 0.1263], ["Mo", 0.6749, 0.6688, 0.0678], ["S", 0.3415, 0.3358, 0.0093], ["S", 0.341, 0.3355, 0.1263], ["Mo", 0.8416, 0.0019, 0.0677], ["S", 0.5083, 0.6688, 0.0093], ["S", 0.5086, 0.6693, 0.1264], ["Mo", 0.6757, 0.1688, 0.0675], ["S", 0.3412, 0.8349, 0.0092], ["S", 0.3415, 0.8356, 0.1263], ["Mo", 0.8414, 0.5019, 0.0678], ["S", 0.5083, 0.1688, 0.0092], ["S", 0.5084, 0.168, 0.1254], ["Mo", 0.008, 0.8353, 0.0678], ["S", 0.6749, 0.5022, 0.0092], ["S", 0.6748, 0.5021, 0.1263], ["Mo", 0.008, 0.3351, 0.0679], ["S", 0.675, 0.0018, 0.0091], ["S", 0.6751, 0.0021, 0.1262], ["O", 0.7146, 0.807, 0.6306], ["Zr", 0.9152, 0.4072, 0.7325], ["O", 0.7939, 0.3964, 0.4871], ["O", 0.1792, 0.9164, 0.766], ["O", 0.8136, 0.2168, 0.6957], ["Zr", 0.1475, 0.5072, 0.8207], ["O", 0.5959, 0.7501, 0.8538], ["Zr", 0.2914, 0.8113, 0.7621], ["O", 0.7021, 0.8715, 0.4364], ["O", 0.7433, 0.1116, 0.4938], ["Zr", 0.0251, 0.3228, 0.3946], ["O", 0.1512, 0.227, 0.3898], ["O", 0.0664, 0.3509, 0.5739], ["Zr", 0.596, 0.0188, 0.5583], ["Zr", 0.219, 0.1295, 0.4476], ["Mg", 0.6893, 0.0448, 0.3428], ["O", 0.6887, 0.5674, 0.3649], ["Zr", 0.6019, 0.1524, 0.6988], ["O", 0.3705, 0.9429, 0.5771], ["Zr", 0.4913, 0.4327, 0.388], ["Zr", 0.5554, 0.7192, 0.6861], ["O", 0.0711, 0.6309, 0.7716], ["Zr", 0.2819, 0.4093, 0.5088], ["Zr", 0.8268, 0.5088, 0.4146], ["O", 0.9017, 0.1392, 0.3529], ["Mg", 0.9973, 0.8322, 0.4149], ["O", 0.3875, 0.4615, 0.318], ["O", 0.9995, 0.0002, 0.457], ["O", 0.4942, 0.6244, 0.4039], ["O", 0.8745, 0.567, 0.6986], ["O", 0.0052, 0.6755, 0.3796], ["Zr", 0.3002, 0.093, 0.5648], ["O", 0.3926, 0.7581, 0.7089], ["O", 0.414, 0.307, 0.7129], ["O", 0.1652, 0.0446, 0.6228], ["O", 0.9745, 0.767, 0.5965], ["O", 0.3853, 0.0337, 0.6826], ["O", 0.9814, 0.8751, 0.6941], ["O", 0.5757, 0.9946, 0.6403], ["Zr", 0.401, 0.0436, 0.3669], ["O", 0.0152, 0.4876, 0.4326], ["Zr", 0.0013, 0.4422, 0.5099], ["O", 0.0901, 0.4841, 0.8919], ["O", 0.6221, 0.8526, 0.5357], ["O", 0.4104, 0.2395, 0.3424], ["O", 0.8968, 0.0674, 0.5698], ["Zr", 0.2589, 0.3582, 0.7443], ["O", 0.5296, 0.5847, 0.745], ["O", 0.7579, 0.5969, 0.7747], ["O", 0.644, 0.8591, 0.3235], ["O", 0.9389, 0.0794, 0.663], ["O", 0.8285, 0.3331, 0.3752], ["O", 0.0917, 0.3966, 0.7489], ["O", 0.5807, 0.5537, 0.6526], ["Zr", 0.2258, 0.5179, 0.6122], ["Zr", 0.2001, 0.0299, 0.7005], ["Zr", 0.6873, 0.7351, 0.7928], ["O", 0.3644, 0.4581, 0.58], ["O", 0.0266, 0.4529, 0.6565], ["Zr", 0.0371, 0.0627, 0.3442], ["O", 0.6459, 0.3291, 0.6561], ["O", 0.2255, 0.5654, 0.5267], ["O", 0.438, 0.7044, 0.6176], ["O", 0.9003, 0.8651, 0.3593], ["O", 0.309, 0.7121, 0.8183], ["Zr", 0.3581, 0.8496, 0.6457], ["O", 0.4676, 0.2791, 0.2312], ["Zr", 0.2541, 0.7932, 0.517], ["Zr", 0.969, 0.7443, 0.7532], ["O", 0.174, 0.9996, 0.384], ["Zr", 0.6583, 0.3444, 0.5797], ["O", 0.5002, 0.0121, 0.7644], ["Zr", 0.9204, 0.9239, 0.6146], ["Zr", 0.8689, 0.6558, 0.5301], ["O", 0.3993, 0.1147, 0.4387], ["O", 0.6654, 0.529, 0.5548], ["Zr", 0.5019, 0.7636, 0.4627], ["Zr", 0.6292, 0.4597, 0.7162], ["O", 0.4633, 0.9173, 0.4951], ["Zr", 0.6907, 0.7618, 0.3697], ["O", 0.7517, 0.2151, 0.5878], ["Zr", 0.8364, 0.9837, 0.4977], ["O", 0.0789, 0.3221, 0.4722], ["O", 0.2289, 0.1984, 0.5229], ["O", 0.5767, 0.0543, 0.4004], ["O", 0.9137, 0.3691, 0.8101], ["O", 0.0468, 0.6513, 0.5066], ["O", 0.8991, 0.8627, 0.7904], ["Zr", 0.5831, 0.6601, 0.5732], ["Mg", 0.4005, 0.375, 0.641], ["O", 0.6991, 0.8612, 0.7344], ["O", 0.2782, 0.4318, 0.8128], ["Mg", 0.9163, 0.999, 0.7319], ["O", 0.5722, 0.1185, 0.3115], ["Zr", 0.1777, 0.6624, 0.382], ["Zr", 0.0062, 0.6324, 0.6373], ["O", 0.6142, 0.3558, 0.4197], ["O", 0.1672, 0.7848, 0.6853], ["O", 0.1333, 0.1468, 0.7378], ["O", 0.6865, 0.3211, 0.7481], ["O", 0.5425, 0.1746, 0.5308], ["O", 0.2936, 0.7212, 0.4447], ["O", 0.3623, 0.3537, 0.4491], ["O", 0.1456, 0.1345, 0.2798], ["Zr", 0.6132, 0.1885, 0.4579], ["O", 0.8225, 0.8136, 0.5401], ["Zr", 0.3399, 0.2802, 0.2814], ["O", 0.8839, 0.4988, 0.5782], ["O", 0.2802, 0.443, 0.6731], ["O", 0.4791, 0.602, 0.5037], ["O", 0.1955, 0.6907, 0.6003], ["O", 0.3041, 0.845, 0.3483], ["O", 0.2038, 0.9442, 0.5045], ["O", 0.8445, 0.6743, 0.4555], ["O", 0.1621, 0.4836, 0.3533], ["Zr", 0.9145, 0.2225, 0.6254], ["O", 0.4463, 0.2666, 0.596], ["H", 0.4816, 0.2429, 0.2002], ["H", 0.3173, 0.4874, 0.3289], ["H", 0.7581, 0.2876, 0.3493], ["H", 0.5645, 0.1523, 0.2791], ["H", 0.8475, 0.374, 0.8323], ["H", 0.4989, 0.7278, 0.8548], ["H", 0.1458, 0.5065, 0.9217], ["H", 0.5542, 0.0348, 0.7949]]}, "definitions": "The barrier for holes is the channel's valence edge less the insulator's, and that for electrons is the insulator's conduction edge less the channel's. By our own rule, the glass's valence edge passes over one filled level for every 20 anions, which in oxides usually puts it 0.2 to 0.7 eV under the highest, and with nitrogen can put it further. Its conduction edge passes over up to as many empty levels that are spread over fewer than ten atoms.", "run_times": ["r²SCAN and HSE06 on the channel in our DFT code, 2 runs (3 to 12 atoms): 8 to 30 s each on 16 vCPUs (AMD EPYC, Intel Xeon).", "melt, quench and vibrations of the glass with PET-MAD, 6 runs (104 atoms): 2,527 to 2,628 s each on 4 vCPUs (AMD EPYC).", "r²SCAN relaxation of the glass in our DFT code, 6 runs (104 atoms): 164 to 568 s each on 16 vCPUs (AMD EPYC).", "levels of the glass in our DFT code, once with HSE06 and twice with dielectric-dependent PBE0, 6 runs (104 atoms): 197 to 679 s each on 16 vCPUs (AMD EPYC, Intel Xeon).", "melt and quench of the film with PET-MAD, 16 runs (125 atoms): 1,475 to 3,517 s each on 4 vCPUs (AMD EPYC).", "relaxation of the sheet on the film with PET-MAD and D3, 16 runs (161 atoms): 392 to 826 s each on 4 vCPUs (AMD EPYC).", "r²SCAN+rVV10 relaxation of the stack in our DFT code, 16 runs (161 atoms): 52 to 155 s each on 16 vCPUs (AMD EPYC, Intel Xeon)."]}